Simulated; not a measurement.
{"formula": "Ni2GaO4", "space_group": "Fd-3m", "property": "orbital make-up of the electronic states", "method": {"name": "r²SCAN+U (U = 2.4 eV on Ni), with Löwdin's projections of the states", "program": "our DFT code", "known_error": "In our tests on eleven compounds of Cr to Ni, VASP's U, which acts on other orbitals than our DFT code's, gave the d states 1 to 9 points more of the valence edge, in one made the lowest empty state another band's, and moved the d states' centre up by up to 0.4 eV and the anion's p down by up to 0.6 in the five where those were compared, while another choice of orbitals often changes a share by 10 to 60% of itself."}, "notes": ["Our DFT code projects the states on free atoms' orbitals, made orthogonal by Löwdin's method, and our own script averages over energy, so counts and shares are approximate.", "A shell's centre is the mean energy of the middle 80% of its filled states, over all its element's atoms, and its marks are the means around their 10% and 90% points. Its count includes its share of the bonds, so a formally empty shell has one too.", "What a shell has below the lowest energy that is counted, as in the 2s bands of N, O and F, is left out, so its count can be short.", "Energies are from the Fermi level, and states are counted down to −12 eV, or −17 for Ga 4s. A shell may have gaps between its marks, so its centre is a mean and needn't be a level. Weight in a distant band can pull a mark far out, and the centre too.", "The U lowers the filled states of the shell that it acts on and raises the empty ones, so these figures depend on its size.", "Densities of states are of both spins, and are converged to about 5%, except beside narrow peaks and in dips. Those at the Fermi level are averaged over about 0.1 eV, so beside a steep edge they take in its tail.", "The rest of the states lies in shells that aren't named, such as most elements' outer s, or in no orbital, as between the atoms. Most metals' empty p shells aren't projected on, so their neighbours' counts and shares take in part of that weight.", "The remaining notes are on the crystal's structure and ground state.", "r²SCAN+U can choose the wrong magnetic order, or give one to a crystal that really has none."], "caution": "The crystal's structure or ground state is in some doubt; see the notes after the results.", "structure": {"origin_choice": 2, "cell": {"a": 8.224}, "sites": [["Ni", "16c", 0, 0, 0], ["Ga", "8b", 0.375, 0.375, 0.375], ["O", "32e", 0.2439, 0.2439, 0.2439]], "relaxed_in": "r²SCAN+U (U = 2.4 eV on Ni)", "starting_structure": "a calculated one from the Open Quantum Materials Database"}, "values": {"filled_shells": {"Ni 3d": {"electrons_per_atom": 8.1, "centre_eV": -3.05, "lower_mark_eV": -5.7, "upper_mark_eV": -1.3}, "Ga 4s": {"electrons_per_atom": 0.5, "centre_eV": -6.54, "lower_mark_eV": -7.7, "upper_mark_eV": -3.0}, "Ga 4p": {"electrons_per_atom": 0.7, "centre_eV": -4.59, "lower_mark_eV": -6.5, "upper_mark_eV": -1.6}, "O 2p": {"electrons_per_atom": 5.0, "centre_eV": -3.65, "lower_mark_eV": -6.3, "upper_mark_eV": -1.1}}, "states_at_the_fermi_level_per_eV_per_atom": 0.39, "mean_states_per_eV_per_atom_in_ranges_from_the_fermi_level": {"−1.5 to 0 eV": 0.54, "−0.3 to 0 eV": 0.31, "0 to 0.3 eV": 0.47, "0 to 1.5 eV": 0.095}, "shares_at_the_fermi_level_percent": {"O 2p": 69, "Ni 3d": 29, "the rest": 2}, "states_at_the_fermi_level_per_eV_per_atom_of_its_element": {"Ni 3d": 0.38, "Ga 4s": 0.002, "Ga 4p": 0.009, "O 2p": 0.47}}, "ground_state": {"method": "r²SCAN+U", "program": "our DFT code", "energy_above_hull_meV_per_atom": 14, "magnetic_order": "ferromagnetic"}, "notes_on_the_results": {"notes": ["Within 1.5 eV of the Fermi level the density of states, per eV and atom and averaged over about 0.1 eV, is highest (1.56) at the lower end of that range. Within 1.5 eV of the Fermi level it is lowest (0.000) at the upper end of that range.", "The remaining notes are on the crystal's structure and ground state.", "Learned potentials relaxed some other structures of this formula and put them higher, and DFT didn't calculate them, so one may still be lower.", "The electrons with a U may settle in several states, and this is the lowest that a search found in this cell.", "The crystal comes out as a metal with its U, which suits insulators: a U favours moments, and an order of charges or orbitals that would open a gap can be missed."]}, "run_times": {"this_property": ["Our DFT code, r²SCAN+U single point with density of states (14 atoms, 8×8×8 k-mesh, 14×14×14 k-mesh for the density of states, spin-polarised): 28 s on 16 vCPUs (AMD EPYC)."]}}